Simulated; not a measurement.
{"formula": "Cu2VS4", "space_group": "P-42m", "property": "magnetic moments under pressure", "method": {"name": "r²SCAN+rVV10, from cells of slightly less and more volume with the shape and atoms relaxed, at 0 K", "program": "dft", "known_error": "In our tests of r²SCAN on three strongly magnetic metals, the net moment's fall with pressure was within 12% of the measured one in two of them, but three times too small in YFe₂, and in 29 crystals whose d ln m/d ln V was 1 or more, another meta-GGA found no magnetic order in half, and typically differed by a factor of two in the rest."}, "notes": ["Its molecules, chains or layers are only weakly bound to one another, so the modulus, and any slope per GPa, is rough."], "caution": "Some of these results are doubtful; see the notes after them.", "values": {"log_moment_slope_with_log_volume": null, "hydrostatic_bulk_modulus_GPa": 23.9}, "structure": {"cell": {"a": 5.368, "c": 4.955}, "sites": [["Cu", "2e", 0.5, 0, 0], ["V", "1a", 0, 0, 0], ["S", "4n", 0.236, 0.236, 0.2475]], "relaxed_in": "r²SCAN+rVV10", "starting_structure": "a calculated one from the Alexandria database"}, "ground_state": {"method": "r²SCAN+rVV10", "program": "dft", "energy_above_hull_meV_per_atom": 99, "magnetic_order": "ferromagnetic", "kind_of_order_is_decided_in_this_method": false}, "notes_on_the_results": {"notes": ["With 2% less and more volume (steps of 0.02 in ln V), and the shape and atoms relaxed, in the same magnetic order, the pressure changes by +0.52 and −0.43 GPa, which is a bulk modulus of 23.9 GPa. Each 1% of volume changes a by 0.11% and c by 0.78%.", "The integral of the spin density's size, which is 0.12 μB per atom, changes by −3.43% when squeezed and by +6.07% when stretched. Those make no single slope, as where the spin state changes. The squeezed side alone gives a d ln m/d ln V of 1.72 and the stretched side 3.03, and neither counts as a result.", "The remaining notes are on the crystal's structure and ground state.", "The magnetic order is undecided, since the lowest states are too close to rank with confidence. DFT often gives a metal weak moments that the real one lacks, so this one's may not be real."]}, "run_times": {"this_property": ["r²SCAN+rVV10 relaxation in a fixed cell, 5 runs (7 atoms, 600 k-points, spin-polarised): from 14 s (1 step) to 31 s (3 steps) on 16 vCPUs, summing to 1.8 min."]}}